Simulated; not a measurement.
{"reaction": "[Hf(OH)₄(H₂O)₂] + C₆H₁₃NO₄ ⇌ [Hf(C₆H₁₀NO₄)(OH)(H₂O)₂] + 3 H₂O", "what": "Exchange of hydroxide, oxide or water for C₆H₁₃NO₄, to give Hf(IV) with 1 × bicinate, at a net charge of 0", "ligand": {"name": "bicinate", "as_a_neutral_molecule": "C₆H₁₃NO₄", "SMILES_without_its_movable_protons,_and_with_its_donors_numbered": "[N:1](CC[O-:4])(CC[O-:5])CC([O-:2])=[O:3]"}, "about": "An equilibrium in water at 25 °C and infinite dilution, of the sort that decides what wet etches, cleans and polishes dissolve and keep in solution. A complex here has one central atom, and is given in its lowest form found, with whatever number of bound waters that has. Ions and ligands are crossed to fill series, so many of these species would really precipitate, polymerise or react further, or form too slowly to be seen, and none of that is considered.", "series": ["Exchange of hydroxide, oxide or water for C₆H₁₃NO₄, to give M(IV) with 1 × bicinate, at a net charge of 0", "Exchange of hydroxide, oxide or water for L, with a charge of 0, to give Hf(IV) with 1 × L, at a net charge of 0", "Exchange of hydroxide, oxide or water for C₆H₁₃NO₄, to give Hf(IV) with n × bicinate, at a net charge of 0", "Exchange of hydroxide, oxide or water for C₆H₁₃NO₄, to give Hf(IV) with 1 × bicinate, at a net charge of q"], "method": {"solvent": "There are two models of the water, both inside a continuum. The fuller one gives each solute 12 explicit outer waters, beyond any that are bound to its centre. The other has no outer waters. The continuum has no hydrogen bonds, and hydrates small or highly charged ions too weakly, so without outer waters a reaction that neutralises charge is often too favourable by many powers of ten.", "structures": "The learned potential OrbMol-v2, with a cheap continuum and corrections from DFT, searched the number of bound waters, the donors, the protons' places, the shape and the conformation. The lowest forms were then relaxed in B3LYP-D4 by PySCF, in C-PCM water with SMD's radii, with def2-SVP on H to F, def2-TZVP on heavier atoms (less the main groups' f functions), and diffuse functions on N, chalcogens and halogens. They were ranked by their free energy in ωB97M-V, the main method, less 8 kJ/mol for each bound water, which is our estimate of its gain from outer waters. The lowest was given outer waters, as were any close second and any likely form with one or two more bound waters, which may last only among outer ones. The lowest of those was then taken, by that method and the potential's vibrations, or by DFT's own where those were in doubt. It's used in every method. The model with no outer waters uses the form from which that cluster was begun, which needn't be its own lowest. Except under its clusters, a species is described below as it is with no outer waters.", "outer_waters": "The learned potential searched about 250 arrangements of the outer waters on that form, and B3LYP-D4 relaxed the whole of the likeliest cluster in which the solute keeps its protons and ligands. Its vibrations are from one-sided differences of DFT's forces, less the potential's estimate of their anharmonic error. A solute X has the chemical potential of X(H₂O)₁₂, less that of (H₂O)₁₂ at a twelfth of the liquid's concentration. One minimum so stands for the liquid's many arrangements. Bound waters may come off as it relaxes, which leaves more than 12 outer ones, and those further ones are subtracted at water's own chemical potential. The solute's conformation isn't searched again among the waters, so it may keep an inner hydrogen bond that they would really open. A free ligand, or an ion with only water's ligands, usually has the mean of two or three independent searches. Any CCSD(T) value with outer waters is ωB97M-V's, plus what CCSD(T) changes in the reaction without them, in which each proton is for this counted as H₃O⁺ less H₂O. There is none if a species has another form among the waters.", "free_energies": "All methods share the terms for nuclear motion: a rigid rotor with B3LYP-D4's unscaled harmonic vibrations, from differences of its forces, with Grimme's free-rotor entropy for modes under about 100 cm⁻¹. Small imaginary wavenumbers, which waters' nearly free turns often give, count as real. The terms include the spin's multiplicity and the symmetry number, which for a complex and its clusters is that of its donors on the nearest ideal polyhedron, halved if it's chiral and its ligand isn't. A linear complex has the whole molecule's, if that is larger. Other forms, conformers and orbital degeneracy aren't counted. Solutes are at 1 mol/L, and water is the pure liquid.", "stand_ins": "So it searched again, with a closed-shell element standing in for the centre, for the outer waters of [Hf(OH)₄(H₂O)₂], and for the outer waters of [Hf(C₆H₁₀NO₄)(OH)(H₂O)₂]. DFT relaxed both results with the real element, and the second was taken if it was clearly lower or a new form.", "energies": "Final energies are single points by PySCF, in the def2-TZVPD basis with density fitting, in SMD's continuum of water at 25 °C, with SMD18's radii for Br and I and at least 2 Å for each metal. Elements past Kr have def2's scalar-relativistic core potentials, and there is no other relativity, no spin–orbit coupling and no counterpoise correction. The second continuum is C-PCM, with 1.2 times the van der Waals radii (1.32 Å for H, and at least 2.4 Å for metals) and no surface tensions. The values in a vacuum are on the same structures. There most ions with two or more negative charges don't bind their last electrons, which only the basis holds in.", "water": "With outer waters, a water molecule's chemical potential is the step from (H₂O)₁₂ to (H₂O)₁₃, by the means of about 16 searches of each. Without them, it's that of one molecule in the continuum, at 55.34 mol/L.", "properties": "Charges, spins and Wiberg's bond orders are of ωB97M-V's orbitals in SMD, in intrinsic atomic orbitals that are built on the free atoms' Hartree–Fock orbitals. The frontier levels are that calculation's too, where the lowest empty one is often a diffuse state, and the dipole is about the centre of mass.", "tests": "Of 464 species that were searched again with twice the starts, 13 came out over 14 kJ/mol lower with outer waters, which is 2.5 powers of ten in a constant, and 13 as much higher. The largest fall was 25 kJ/mol. Of 925 searches of outer waters on ions that had several, 1 ended over 25 kJ/mol above their middle one, or the lower of two. Such a stray is left out, but wouldn't be noticed in a complex with a ligand, which nearly always has only one. In 189 reactions with no outer waters, ωB97M-V/def2-QZVPPD was 2.9 kJ/mol from the main method on average (4.2% of their free energies' mean size). In 189 reactions with no outer waters, ωB97M-V by Psi4 was 0.9 kJ/mol from the main method on average (1.3% of their free energies' mean size).", "runs": "The runs below include those on rival forms, whose warnings needn't apply to the forms that are used."}, "results": [{"model": "with 12 outer waters", "equation": "[Hf(OH)₄(H₂O)₂] + C₆H₁₃NO₄ ⇌ [Hf(C₆H₁₀NO₄)(OH)(H₂O)₂] + 3 H₂O", "known_error": "We found too few measured constants of this sort to check it. As a rough guide, this is the check of our binding constants. Against 553 binding constants that were measured, or follow from measured constants, ωB97M-V's values with 12 outer waters were 2.5 powers of ten off on average (50% of their mean size), with a mean error of +1.8.", "scatter": "Independent searches of one solute's outer waters scatter by about 6 kJ/mol, which here is a standard deviation of about 1.3 in the value.", "log₁₀ K of exchange": {"ωB97M-V": 7.9, "PBE0-D3(BJ)": 8.4, "r²SCAN-D4": 7.3}, "agreement": "The 3 methods agree in sign, and span 1.1, or 14% of ωB97M-V's value. They share the structures and the model of the water, whose errors aren't in that spread."}, {"model": "with no outer waters", "equation": "[Hf(OH)₄(H₂O)₂] + C₆H₁₃NO₄ ⇌ [Hf(C₆H₁₀NO₄)(OH)(H₂O)₂] + 3 H₂O", "known_error": "We found too few measured constants of this sort to check it. As a rough guide, this is the check of our binding constants. Against 553 binding constants that were measured, or follow from measured constants, ωB97M-V's values with no outer waters were 9.3 powers of ten off on average (185% of their mean size), with a mean error of +9.3.", "log₁₀ K of exchange": {"ωB97M-V": 8.7, "PBE0-D3(BJ)": 7.9, "r²SCAN-D4": 6.8, "LC-ωPBE-D3(BJ)": 9.3}, "agreement": "The 4 methods agree in sign, and span 2.5, or 29% of ωB97M-V's value. They share the structures and the model of the water, whose errors aren't in that spread.", "in_another_continuum": {"ωB97M-V in C-PCM": 11.2}}], "free_energy's_parts_kJ_per_mol": {"ωB97M-V energy in a vacuum": -141.7, "ωB97M-V SMD solvation": 121.4, "B3LYP-D4 nuclear motion, with spin and symmetry": -29.3, "total with no outer waters": -49.6, "ωB97M-V change to the model with outer waters": 4.5, "total with 12 outer waters": -45.2}, "species": [{"species": "[Hf(OH)₄(H₂O)₂]", "spin": "singlet", "coordination_number": 6, "shape": "distorted octahedral", "opposite_each_other": ["H₂O and OH", "H₂O and OH", "OH and OH"], "bonds_to_the_centre": [{"donor": "OH", "B3LYP-D4_lengths_Å": [2.021, 2.024, 2.038, 2.04], "ωB97M-V_bond_orders": [0.82, 0.81, 0.76, 0.76]}, {"donor": "H₂O", "B3LYP-D4_lengths_Å": [2.356, 2.368], "ωB97M-V_bond_orders": [0.29, 0.28]}], "ωB97M-V_charges_e": {"Hf": 1.69, "H₂O, on average": 0.17, "OH, on average": -0.51}, "most_positive_proton": {"on": "O", "ωB97M-V_charge_e": 0.435, "B3LYP-D4_bond_length_Å": 0.971}, "ωB97M-V_levels_eV": {"highest filled": -10.552, "lowest empty": 0.599}, "ωB97M-V_dipole_D": 15.72, "ωB97M-V_SMD_solvation_energy_kJ_per_mol": -217.2, "B3LYP-D4_zero_point_energy_kJ_per_mol": 253.5, "symmetry_number": 2, "searched": {"relaxations by the learned potential": 264, "constitutions ranked by DFT": 9, "forms that DFT began to relax": 6}, "other_forms": [{"form": "[Hf(OH)₄(H₂O)]", "spin": "singlet", "shape": "trigonal bipyramidal", "donors": {"OH": 4, "H₂O": 1}, "free_energy_above_it_with_no_outer_waters_kJ_per_mol": {"ωB97M-V": 10.7, "PBE0-D3(BJ)": 4.7, "r²SCAN-D4": 11.2, "LC-ωPBE-D3(BJ)": 7.1}}], "its_clusters_with_outer_waters": [{"hydrogen_bonds_given_to_the_outer_waters": 7, "hydrogen_bonds_taken_from_them": 5, "ωB97M-V_charge_on_them_e": 0.03, "B3LYP-D4_bonds_to_the_centre_Å": {"OH": [1.998, 2.036, 2.067, 2.097], "H₂O": [2.283, 2.369]}, "ωB97M-V_chemical_potential_less_that_with_no_outer_waters_kJ_per_mol": -18.2}, {"hydrogen_bonds_given_to_the_outer_waters": 8, "hydrogen_bonds_taken_from_them": 5, "ωB97M-V_charge_on_them_e": 0.0, "B3LYP-D4_bonds_to_the_centre_Å": {"OH": [2.013, 2.021, 2.071, 2.114], "H₂O": [2.293, 2.334]}, "ωB97M-V_chemical_potential_less_that_with_no_outer_waters_kJ_per_mol": -17.4}, {"hydrogen_bonds_given_to_the_outer_waters": 6, "hydrogen_bonds_taken_from_them": 4, "ωB97M-V_charge_on_them_e": 0.13, "B3LYP-D4_bonds_to_the_centre_Å": {"OH": [2.0, 2.057, 2.061, 2.087], "H₂O": [2.28, 2.326]}, "ωB97M-V_chemical_potential_less_that_with_no_outer_waters_kJ_per_mol": -18.5}]}, {"species": "C₆H₁₃NO₄", "spin": "singlet", "the_ligands'_movable_protons_are_on": {"amine N": 1, "alcohol O": 2}, "most_positive_proton": {"on": "O", "ωB97M-V_charge_e": 0.415, "B3LYP-D4_bond_length_Å": 0.969}, "ωB97M-V_most_negative_donor's_charge_e": -0.73, "ωB97M-V_levels_eV": {"highest filled": -10.062, "lowest empty": 0.979}, "ωB97M-V_dipole_D": 15.43, "ωB97M-V_SMD_solvation_energy_kJ_per_mol": -162.3, "B3LYP-D4_zero_point_energy_kJ_per_mol": 537.3, "symmetry_number": 1, "searched": {"relaxations by the learned potential": 440, "constitutions ranked by DFT": 6, "forms that DFT began to relax": 9}, "its_clusters_with_outer_waters": [{"hydrogen_bonds_given_to_the_outer_waters": 2, "hydrogen_bonds_taken_from_them": 5, "ωB97M-V_charge_on_them_e": -0.2, "ωB97M-V_chemical_potential_less_that_with_no_outer_waters_kJ_per_mol": 8.4}, {"hydrogen_bonds_given_to_the_outer_waters": 1, "hydrogen_bonds_taken_from_them": 7, "ωB97M-V_charge_on_them_e": -0.24, "ωB97M-V_chemical_potential_less_that_with_no_outer_waters_kJ_per_mol": -4.8}, {"hydrogen_bonds_given_to_the_outer_waters": 1, "hydrogen_bonds_taken_from_them": 5, "ωB97M-V_charge_on_them_e": -0.23, "ωB97M-V_chemical_potential_less_that_with_no_outer_waters_kJ_per_mol": -0.1}]}, {"species": "[Hf(C₆H₁₀NO₄)(OH)(H₂O)₂]", "spin": "singlet", "coordination_number": 7, "shape": "distorted capped trigonal prismatic", "opposite_each_other": ["H₂O and alcohol O of C₆H₁₀NO₄", "H₂O and carboxyl O of C₆H₁₀NO₄"], "bonds_to_the_centre": [{"donor": "alcohol O of C₆H₁₀NO₄", "B3LYP-D4_lengths_Å": [2.017, 2.071], "ωB97M-V_bond_orders": [0.8, 0.68]}, {"donor": "carboxyl O of C₆H₁₀NO₄", "B3LYP-D4_lengths_Å": [2.163], "ωB97M-V_bond_orders": [0.49]}, {"donor": "amine N of C₆H₁₀NO₄", "B3LYP-D4_lengths_Å": [2.487], "ωB97M-V_bond_orders": [0.29]}, {"donor": "OH", "B3LYP-D4_lengths_Å": [2.076], "ωB97M-V_bond_orders": [0.73]}, {"donor": "H₂O", "B3LYP-D4_lengths_Å": [2.316, 2.352], "ωB97M-V_bond_orders": [0.33, 0.28]}], "ωB97M-V_charges_e": {"Hf": 1.67, "C₆H₁₀NO₄": -1.5, "H₂O, on average": 0.18, "OH": -0.53}, "most_positive_proton": {"on": "O", "ωB97M-V_charge_e": 0.436, "B3LYP-D4_bond_length_Å": 0.971}, "ωB97M-V_levels_eV": {"highest filled": -9.636, "lowest empty": 0.678}, "ωB97M-V_dipole_D": 10.82, "ωB97M-V_SMD_solvation_energy_kJ_per_mol": -165.7, "B3LYP-D4_zero_point_energy_kJ_per_mol": 605.8, "symmetry_number": 0.5, "searched": {"relaxations by the learned potential": 264, "constitutions ranked by DFT": 32, "forms that DFT began to relax": 9}, "other_forms": [{"form": "[Hf(C₆H₁₁NO₄)(OH)₂]", "spin": "singlet", "shape": "octahedral", "donors": {"amine N of C₆H₁₁NO₄": 1, "alcohol OH of C₆H₁₁NO₄": 1, "alcohol O of C₆H₁₁NO₄": 1, "carboxyl O of C₆H₁₁NO₄": 1, "OH": 2}, "the_ligands'_movable_protons_are_on": {"alcohol O, bound to the centre": 1}, "free_energy_above_it_with_no_outer_waters_kJ_per_mol": {"ωB97M-V": -3.3, "PBE0-D3(BJ)": -10.8, "r²SCAN-D4": -3.3, "LC-ωPBE-D3(BJ)": -10.2}}, {"form": "[Hf(C₆H₁₀NO₄)(OH)(H₂O)]", "spin": "singlet", "shape": "octahedral", "donors": {"amine N of C₆H₁₀NO₄": 1, "alcohol O of C₆H₁₀NO₄": 2, "carboxyl O of C₆H₁₀NO₄": 1, "OH": 1, "H₂O": 1}, "free_energy_above_it_with_no_outer_waters_kJ_per_mol": {"ωB97M-V": 0.0, "PBE0-D3(BJ)": -9.0, "r²SCAN-D4": -1.1, "LC-ωPBE-D3(BJ)": -6.9}}], "B3LYP-D4_harmonic_wavenumbers_cm⁻¹": "48 65 74 92 115 133 142 160 164 176 187 210 218 223 240 266 271 274 280 290 298 307 329 376 401 437 448 464 492 518 525 552 583 584 604 630 728 807 887 909 928 955 997 1032 1058 1071 1095 1107 1146 1179 1248 1260 1279 1286 1289 1340 1367 1374 1382 1399 1406 1434 1456 1460 1476 1479 1526 1562 1661 2976 3001 3032 3034 3041 3049 3051 3106 3110 3122 3748 3754 3822 3832 3836", "B3LYP-D4_atoms_Å": "Hf 0.000 0.000 0.000; N 2.311 0.288 -0.872; C 3.183 -0.677 -0.156; C 2.368 -1.918 0.185; O 1.159 -1.522 0.793; C 2.659 1.700 -0.569; C 2.085 2.084 0.790; O 0.735 1.676 0.849; C 2.275 0.048 -2.321; C 0.957 0.533 -2.912; O -0.026 0.616 -2.073; O 0.856 0.785 -4.116; H 4.081 -0.914 -0.752; H 3.515 -0.205 0.779; H 2.954 -2.566 0.861; H 2.170 -2.509 -0.732; H 3.752 1.853 -0.614; H 2.199 2.334 -1.340; H 2.662 1.611 1.606; H 2.170 3.176 0.924; H 2.322 -1.035 -2.515; H 3.126 0.515 -2.844; O -0.945 -0.629 2.019; O -0.764 -1.907 -1.144; O -1.974 0.644 -0.016; H -2.215 1.230 -0.746; H -1.914 -0.632 2.070; H -0.841 -2.732 -0.638; H -0.632 -1.477 2.374; H -1.559 -1.849 -1.697", "forms_compared_with_outer_waters": {"about": "Each is from its own search, and as DFT left it. Their free energies are by ωB97M-V and the learned potential's vibrations, and are unsure by about 10 kJ/mol. ", "forms": [{"form": "[Hf(C₆H₁₀NO₄)(OH)(H₂O)₂]", "spin": "singlet", "shape": "pentagonal bipyramidal", "donors": {"amine N of C₆H₁₀NO₄": 1, "alcohol O of C₆H₁₀NO₄": 2, "carboxyl O of C₆H₁₀NO₄": 1, "H₂O": 2, "OH": 1}, "free_energy_kJ_per_mol": 0}, {"form": "[Hf(C₆H₁₀NO₄)(OH)(H₂O)₃]", "spin": "singlet", "shape": "dodecahedral", "donors": {"amine N of C₆H₁₀NO₄": 1, "alcohol O of C₆H₁₀NO₄": 2, "carboxyl O of C₆H₁₀NO₄": 1, "H₂O": 3, "OH": 1}, "free_energy_kJ_per_mol": 22}, {"form": "[Hf(C₆H₁₁NO₄)(OH)₂]", "spin": "singlet", "shape": "octahedral", "donors": {"amine N of C₆H₁₁NO₄": 1, "alcohol OH of C₆H₁₁NO₄": 1, "alcohol O of C₆H₁₁NO₄": 1, "carboxyl O of C₆H₁₁NO₄": 1, "OH": 2}, "the_ligands'_movable_protons_are_on": {"alcohol O, bound to the centre": 1}, "free_energy_kJ_per_mol": 37}]}, "its_clusters_with_outer_waters": [{"hydrogen_bonds_given_to_the_outer_waters": 5, "hydrogen_bonds_taken_from_them": 6, "ωB97M-V_charge_on_them_e": -0.1, "B3LYP-D4_bonds_to_the_centre_Å": {"alcohol O of C₆H₁₀NO₄": [2.063, 2.098], "carboxyl O of C₆H₁₀NO₄": [2.175], "amine N of C₆H₁₀NO₄": [2.501], "OH": [2.101], "H₂O": [2.207, 2.246]}, "ωB97M-V_chemical_potential_less_that_with_no_outer_waters_kJ_per_mol": -39.5}], "the_first_cluster's_B3LYP-D4_atoms_Å": "Hf 0.000 0.000 0.000; N 2.219 0.367 -1.094; C 3.168 -0.661 -0.595; C 2.390 -1.912 -0.222; O 1.301 -1.533 0.597; C 2.629 1.740 -0.697; C 2.208 2.005 0.741; O 0.839 1.663 0.887; C 2.003 0.277 -2.545; C 0.642 0.852 -2.908; O -0.188 0.970 -1.938; O 0.365 1.144 -4.084; H 3.954 -0.865 -1.341; H 3.654 -0.265 0.307; H 3.049 -2.617 0.312; H 2.028 -2.428 -1.131; H 3.715 1.877 -0.837; H 2.114 2.453 -1.355; H 2.819 1.417 1.448; H 2.365 3.071 0.978; H 1.988 -0.781 -2.849; H 2.800 0.777 -3.120; O -0.873 -0.820 1.900; O -0.667 -1.618 -1.345; O -1.939 0.794 0.163; H -2.159 1.507 -0.469; H -1.476 -0.245 2.438; H -0.617 -2.604 -1.163; H -0.436 -1.504 2.457; H -1.445 -1.464 -1.949; O -1.124 5.151 1.982; H -2.088 5.238 2.037; H -0.951 4.744 1.093; O 0.609 -2.956 2.632; H 1.026 -2.484 1.840; H 1.300 -3.054 3.304; O -0.436 3.880 -0.321; H -1.191 3.553 -0.854; H -0.033 3.070 0.068; O -2.493 1.131 2.777; H -2.451 1.159 1.785; H -1.769 1.749 3.042; O -1.137 -4.801 1.608; H -0.509 -4.176 2.046; H -2.013 -4.543 1.932; O -2.390 1.245 -4.014; H -2.780 1.494 -4.865; H -1.407 1.262 -4.146; O -2.646 2.821 -1.733; H -3.528 3.218 -1.683; H -2.619 2.326 -2.586; O -2.879 -1.224 -2.799; H -3.427 -1.002 -2.004; H -2.771 -0.383 -3.302; O -0.713 -4.224 -1.058; H -1.529 -4.313 -1.601; H -0.955 -4.461 -0.130; O -0.265 2.741 3.153; H 0.157 2.338 2.353; H -0.568 3.623 2.843; O -2.836 -4.035 -2.856; H -2.905 -3.057 -2.933; H -3.724 -4.328 -2.602; O -4.094 -0.659 -0.410; H -3.281 -0.159 -0.107; H -4.110 -1.466 0.126"}], "run_times": ["a search by a learned potential (OrbMol-v2, with a cheap continuum), with single points by B3LYP-D4 in C-PCM water in PySCF, 2 runs (3 to 18 atoms): 18 to 164 s each on 8 vCPUs (AMD EPYC).", "relaxation of the likeliest forms by B3LYP-D4 in C-PCM water, in PySCF, 3 runs (18 to 24 atoms): 314 to 566 s each on 8 vCPUs (AMD EPYC, Intel Xeon).", "a search by a learned potential (OrbMol-v2, with a cheap continuum), with single points and forces by B3LYP-D4 in C-PCM water in PySCF (21 atoms): 214 s on 8 vCPUs (AMD EPYC).", "relaxation of the likeliest forms by B3LYP-D4 in C-PCM water, in PySCF (3 atoms): 17 s on 4 vCPUs (AMD EPYC).", "vibrations by B3LYP-D4 in C-PCM water, in PySCF, 2 runs (3 to 12 atoms): 5 to 464 s each on 4 vCPUs (AMD EPYC).", "def2-TZVPD single points in PySCF, in four functionals in SMD water, and in ωB97M-V also in C-PCM and a vacuum, 9 runs (3 to 24 atoms): 11 to 787 s each on 4 vCPUs (AMD EPYC).", "vibrations by B3LYP-D4 in C-PCM water, in PySCF, 5 runs (15 to 30 atoms): 211 to 1,619 s each on 16 vCPUs (AMD EPYC, Intel Xeon).", "a search for forms with more bound waters by a learned potential (OrbMol-v2, with a cheap continuum), with single points by B3LYP-D4 in C-PCM water in PySCF, 2 runs (21 to 33 atoms): 96 to 138 s each on 8 vCPUs (AMD EPYC, Intel Xeon).", "a search of outer waters by a learned potential (OrbMol-v2, with a cheap continuum), 9 runs (51 to 69 atoms): 575 to 1,597 s each on 32 vCPUs (AMD EPYC, Intel Xeon).", "relaxation with outer waters by B3LYP-D4 in C-PCM water, in PySCF, 9 runs (51 to 60 atoms): 637 to 1,146 s each on 16 vCPUs (AMD EPYC, Intel Xeon).", "a search of outer waters by a learned potential (OrbMol-v2, with a cheap continuum), with a closed-shell stand-in for the centre, 6 runs (51 to 69 atoms): 645 to 2,466 s each on 32 vCPUs (AMD EPYC, Intel Xeon).", "vibrations with outer waters by B3LYP-D4 in C-PCM water, in PySCF, 19 runs (51 to 66 atoms): 1,427 to 4,452 s each on 32 vCPUs (AMD EPYC, Intel Xeon).", "def2-TZVPD single points in PySCF, in three functionals in SMD water, 3 runs (51 atoms): 943 to 1,152 s each on 16 vCPUs (AMD EPYC, Intel Xeon).", "a search by a learned potential (OrbMol-v2, with a cheap continuum), with single points by B3LYP-D4 in C-PCM water in PySCF (24 atoms): 270 s on 16 vCPUs (AMD EPYC).", "a search by a learned potential (OrbMol-v2, with a cheap continuum), with single points and forces by B3LYP-D4 in C-PCM water in PySCF, 2 runs (24 to 39 atoms): 193 to 1,436 s each on 16 vCPUs (AMD EPYC, Intel Xeon).", "def2-TZVPD single points in PySCF, in three functionals in SMD water, 5 runs (60 to 66 atoms): 798 to 1,422 s each on 32 vCPUs (AMD EPYC, Intel Xeon).", "relaxation of the likeliest forms by B3LYP-D4 in C-PCM water, in PySCF (33 atoms): 1,126 s on 16 vCPUs (Intel Xeon).", "def2-TZVPD single points in PySCF, in four functionals in SMD water, and in ωB97M-V also in C-PCM and a vacuum, 4 runs (27 to 30 atoms): 582 to 745 s each on 8 vCPUs (AMD EPYC).", "relaxation with outer waters by B3LYP-D4 in C-PCM water, in PySCF, 6 runs (63 to 69 atoms): 911 to 2,218 s each on 32 vCPUs (AMD EPYC).", "def2-TZVPD single points in PySCF, in three functionals in SMD water (69 atoms): 1,262 s on 60 vCPUs (AMD EPYC)."]}